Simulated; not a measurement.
{"film": "Mo2N", "face": "β-Mo₂N(001)", "precursor": "Mo(C6H6)2", "co_reactants": ["(CH3)3CNH2"], "abbreviations": {"C6H6": "benzene, C6H6"}, "about": "A calculated cycle of thermal atomic layer deposition (ALD), in growth on one face of the film itself, so it says nothing of nucleation on another material. Its values are calculated, and use a measurement only where they say so. The precursor and the process may never have been tried, and volatility wasn't calculated. * marks an adsorbed species, (g) a gas and (s) a solid. Formulas show which atoms are joined, and no multiple bonds.", "caveat": "In rev-vdW-DF2's tests of this slab with Cl, CO and an adatom, a finer k-mesh than the energies' moved an energy of adsorption by up to 0.03 eV (1.3%), a wider cell (where the site was the same) by 0.01 eV (0.4%), and more held layers by 0.01 eV (0.6%), where the percentages are of those energies' mean size. In rev-vdW-DF2 3.5% of the bulk crystal's phonon modes are imaginary, down to 125i cm⁻¹, so it may distort, though this slab didn't. By that functional's static energies this ending would take up more N wherever the film is stable, so a lone fragment here binds to a face that would probably be partly covered. Vibrations are taken on a rigid slab, so by the reduced mass the stretch of a bond to one of its N, other than H's, can be a quarter or more too low. The film is taken to be this form of the crystal, though it may grow in another, or be amorphous.", "series": ["Thermal ALD on β-Mo₂N(001) with (CH3)3CNH2, in which the metal's precursor changes", "Thermal ALD on β-Mo₂N(001) from Mo(C6H6)2, in which the co-reactant changes", "Thermal ALD from Mo(C6H6)2 and (CH3)3CNH2, in which the film or its face changes"], "conditions": "Mo(C6H6)2 at 10 Pa for 2 s, then (CH3)3CNH2 at 100 Pa for 10 s, each followed by 5 s in vacuum.", "method": {"slab": "The slab was cut from the crystal at rev-vdW-DF2's lattice (a = 4.244, c = 7.987 Å), and is 10.3 Å thick, with its lowest 67% of atoms held and Mo and N outermost. In rev-vdW-DF2 it had the lowest surface energy of 12 endings with the film's own formula, of 8 low-index faces that aren't polar, each in its smallest cell.", "dft": "Plane-wave PAW DFT in our DFT code. Each adsorbed fragment and each step was calculated alone on a slab about 11 to 14 Å wide. Learned potentials proposed poses and paths, and rev-vdW-DF2 gave the structures and the adsorbates' harmonic vibrations. r²SCAN+rVV10, optB88-vdW and RPBE are single points on those. optB88-vdW is close kin to rev-vdW-DF2, so their agreement shows little. RPBE has no dispersion, and can leave a molecule unbound on those structures, which acts as a false barrier to its landing, so its kinetics means little for bulky precursors.", "network": "The steps were listed by rule: the loss of each ligand, the scissions of small fragments, chosen transfers of H and of ligands, and the ways to volatile products. A step outside that list may be faster. A metal complex or silane that any of our cycles doses is taken only in the pose in which it lands, even where a step makes it on the face. Some have a form that is lower by 0.2 to about 2 eV, so such a step can be far too slow. A larger ligand breaks down only by the one or two routes that a rough search with the learned potential PET-MAD found easiest, and takes H in one order. That choice matters: for one Ru precursor, adding other cycles' carbon fragments cut the growth 7 to 600 times, and the precursor's own deposition thousands of times. On a nitride the metal can also take one NH3, or a fragment of it, which may have fewer H as ligands leave. It keeps that while its other ligands leave in one assumed order. The metal and its N then join a nitride as at a kink, bare or with one adsorbed O, or in the further run with one halogen, and nitrides can grow in every run. No N bridges two adsorbed metal atoms, and the slab's own N can be bonded to, but leaves only by way of the solid. An amine or a hydrazine gives the metal N only by breaking on the face. For crowding, species with only N, H and the metal count as a co-reactant's, whichever reactant brought their N.", "rates": "Harmonic transition-state theory, on the adsorbates' own modes less a saddle's lowest, with those under 50 cm⁻¹ raised to that, and ideal gases with their full entropy. There's no tunnelling, and equivalent paths count once. Diffusion and a molecule's landing in its adsorbed state are assumed to have no barrier. An atom joins or leaves a solid, with no barrier, as a bare adatom. On a flat face a lone one usually lies well above the solid, so the last ligand may leave more easily at a real step or island. A metal atom can also do so with one of the face's O, as at a kink, and in a further run with one halogen. Either can give etching, which may or may not be real. Where DFT's layers of a compound film's own elements, or of Al or Zn, gather into islands, atoms also pass straight between those and the solids, which can speed etching as well as growth, though a step's values are a lone adatom's. Other atoms first have to leave theirs.", "simulation": "Our own mean-field rate equations, with 15 sites a nm² and nothing fitted to measurements, ran from the clean face for up to 100 cycles. Residues can go on building up for thousands, so even a growth that isn't marked as still changing may later fall, or stop. By-products never return, one with a metal, Si or B but no C or H leaves no faster than its vapour pressure in that functional allows (where it isn't also a reactant, and the calculated solids and 100 Pa of O2 can make it up; RPBE's is often many powers of ten above the others', and can give false etching), and the face keeps its structure. In a cycle, residues stay on top and block the face, and a solid that their chemical potentials favour is only noted. The precursor was also run by itself, on the steps that all its cycles on this face share, and once more with its metal's carbides, nitrides, oxides and phosphides free to grow and one atomic layer of the film within reach. Any carbon of its own can also become graphite, with no barrier, in a third such run, and in no other. In those three its own O, and its N except on a nitride, are crowded as its other fragments are. No other solid has a surface of its own, so the model can miss the growth of an oxide that ends a real window. The cycles ended sooner only where they repeated exactly, or were very slow to integrate. Any others are marked as still changing if their deposit varied by over 5% plus 0.005 atoms a nm² in the last 30, unless they swing. A swing's mean can depend on the time steps. The metal and each calculated compound of the film's two elements can grow, with no barrier to nucleation or to mixing, though a bare metal atom reaches a compound only through its pure solid, and one atomic layer of the earlier film can react in each cycle, or in the whole of a reactant's run by itself. Many windows rest on that depth. Bare foreign adatoms that are under 1e-20 a site name no solid, unless the face also holds islands of them, or bare carbon chains.", "crowding": "A fragment's binding weakens as in DFT's layers of it, or of one with the same two or more atoms other than H, and steeply beyond the densest, which a small cell can make too sharp for a large ligand. Any other, and NH3, is raised by the layer's spreading pressure times its van der Waals footprint, and if it's volatile by at most its binding. Any attraction in DFT's layers is left out, unless single atoms gather into islands. A gas with a calculated vapour pressure counts as volatile above 1e-4 Pa, a sharp switch that can itself start or stop the growth. Only this cycle's own layers lend their curves, so another cycle on this face may crowd the same fragment differently. A molecule that may lie on top of the layer takes almost no room, so one that evaporates slowly can pile up past a layer. A metal complex's saddle is raised as its reactants are, and any other by the mean of its two sides. There are no hydrogen bonds between unlike species, so NH3 and H2O are hindered too much. In 5678 of our rev-vdW-DF2 calculations of a fragment or a saddle in a layer of another, made after this rule was chosen, the mean rise was 0.52 eV, and 0.80 eV by this rule, whose mean error was 0.50 eV (77% of the rises' mean size). 40% of those layers were of O, CO, Cl or F, and 75% on pure metals. A full layer can jam, since a step's products need their whole size in it, which can give a false lack of growth. Growth can be very sensitive to those sizes: making one residue 7% smaller cut one cycle's a hundredfold, and giving fragments that differ only in H their own sizes, in place of one, moved some onsets by over 200 K, in several functionals alike. The model also assumes that H crowds only H, that bare metal atoms crowd only each other, that a co-reactant's own O, N, halogen, Si, B, Al or Zn species crowd only each other (but for O beside a halide or oxide precursor), and that all the rest crowd each other. In DFT's layers those groups do crowd each other. The assumption stands in for a real layer's defects and for reactions on top of it, so the groups' amounts can add up to more than a real face holds. One further run has a single group. Where a layer was calculated in two cells, and its lone fragment binds more strongly in the wider one than in the narrower, that gain is left out, as is any smaller repulsion."}, "checks_against_measurements": ["This model missed our pass mark against published processes (70% of each outcome right, and temperatures within 50 K, better than guessing their median and 75% in order). So did an earlier version, whose cases guided its changes. It ran at its own doses, on flat faces, and is fitted to no case, but wasn't built blind to any. Growth counted, self-limited or not, at any temperature that the paper tried, unless one foreign solid stayed favoured. The figures are rev-vdW-DF2's. Its new cases are too few for a pass. Of 6 processes that grew the metal, it grew it in 3, but all of those are just old cases with one more dose. In 6 that grew an oxide or a nitride, it grew no metal, but nothing else either. For 7 precursors, its temperatures of decomposition were a mean 219 K from the published ones (42% of the absolute temperature; +162 K with its sign), or 120 K (23%; +40 K) if their carbon can become graphite, against 85 K for guessing their median. Many of the published ones are only upper bounds, and one is disputed. On the old cases, which are no test of the changes, it grew the metal in 19 of the 24 that did (RPBE in 4, and rev-vdW-DF2 in 2 if every adsorbate crowds every other), and wrongly in 3 of the 11 that didn't. It was off by 78 K (16%; +58 K) in 18 lowest reported temperatures of growth, against 47 K for guessing, and by 267 K (50%; +255 K) in 8 of decomposition, or 126 K (24%; +37 K) with graphite, against 86 K. Temperatures outside 50 to 650 °C count as those ends, and without graphite 9 of the 15 precursors didn't decompose below 650 °C. Most of the processes that grew the metal burn the ligands of Ru, Rh or Ir, and none confirms the model's growth from a chloride, or of a silicide or an aluminide.", "The model also missed our pass mark on published processes for Co, Cu, Ni, Pt, W and four nitrides, with no silicide or aluminide among them. They were listed beforehand, but the model was then changed after runs on closely related cycles, and a few weren't calculated. In rev-vdW-DF2 it grew the metal in 13 of 15 that did (7 if every adsorbate crowds every other, and 4 in RPBE), though two of those were only a Cu precursor's own decomposition. The count stayed at 13 until more of nitrogen's steps were added, which made it 14, but that came after these results had been seen, so the gain is no test. It grew the metal in just 2 of 12 more that had been set aside as poorer tests. It grew a conducting nitride in 2 of 10 that did, and only from 450 °C. Of 28 that gave an oxide, another nitride or nothing, it wrongly grew the conductor in 11 (4 with that crowding), and nothing in 14. With O₂ or O₃ as the only co-reactant, all 12 processes of Co, Cu, Ni and W really gave oxides, but it gave the metal in 7. It was off by a mean 122 K (23% of the absolute temperature; +89 K with its sign) in 11 lowest reported temperatures of growth, most of all on the nitrides, against 79 K for guessing their median. In 11 temperatures of decomposition, many only bounds and none on Cu or Ni, it was off by 264 K (51%; +264 K), or 135 K (26%; +84 K) with graphite, against 66 K. Those figures count as 650 °C the 2 that didn't grow below that, and the 7 that didn't decompose (1 with graphite).", "Against the tabulated enthalpies of 26 whole reactions of 12 precursors (halides, carbonyls and RuO₄), for each molecule of precursor, the mean absolute error was 1.57 eV (47% of the mean size) in rev-vdW-DF2, 1.59 (47%) in r²SCAN+rVV10, 1.94 (57%) in optB88-vdW and 1.76 (52%) in RPBE. Every one was too far uphill in every method, so the methods' spread doesn't show this error. VASP repeated three of them in all but RPBE, and was a further 0.05 to 0.36 eV uphill (2% to 13% of the error). In rev-vdW-DF2, 93 differences between them of over 0.3 eV (5.1 on average) were 15% off, and 95% had the right sign. So rev-vdW-DF2 missed our pass mark (0.5 eV and 15%). For 3 that burn two precursors' ligands, the mean absolute error was 5.53 eV (8.9% of the mean size) in rev-vdW-DF2, 4.46 (7.1%) in r²SCAN+rVV10, 5.67 (9.1%) in optB88-vdW and 4.88 (7.8%) in RPBE. So rev-vdW-DF2 missed our pass mark (the same).", "Against 15 barriers of small molecules on Ru, Rh, Ir and NiAl, derived from measurements (three are those of functionals that match molecular beams, one of them RPBE), the mean absolute error was 0.41 eV (46% of the mean size) in rev-vdW-DF2, 0.50 (55%) in r²SCAN+rVV10, 0.35 (39%) in optB88-vdW and 0.16 (18%) in RPBE. On average rev-vdW-DF2 put the 7 from the gas 0.56 eV (77%) too low, the 5 splittings on the surface 0.29 eV (31%) too low and the 3 recombinations 0.28 eV (22%) too high. In rev-vdW-DF2, 29 differences between them of over 0.2 eV (0.87 on average) were 58% off, and 86% had the right sign. So rev-vdW-DF2 missed our pass mark (0.2 eV and 25%, with differences under 50% off and 85% right in sign). RPBE met it. Trends between faces are barely tested. No measured case had a halogen, a precursor or a large ligand, or was on Mo or a silicide.", "Against 9 binding energies of H, O and small molecules on Ru, Rh and Ir, derived from measurements, the mean absolute error was 0.33 eV (29% of the mean size) in rev-vdW-DF2, 0.49 (43%) in r²SCAN+rVV10, 0.33 (29%) in optB88-vdW and 0.29 (25%) in RPBE. In rev-vdW-DF2, all of them were too strong. RPBE's error is mostly that of NH₃ and two alkanes, which it binds too weakly or not at all. In rev-vdW-DF2, 7 differences between them of over 0.2 eV (0.61 on average) were 25% off, and 100% had the right sign. So rev-vdW-DF2 missed our pass mark (0.2 eV and 25%, with differences under 50% off and 85% right in sign). Trends between faces are barely tested. No measured case had a halogen, a precursor or a large ligand, or was on Mo or a compound."], "this_network": {"fragments": 101, "steps": {"with a saddle": 149, "with no saddle on their lowest proposed path": 1, "with an estimated top": 1}, "layers": 13}, "how_steps_are_given": "Each functional's list is the reaction energy and the barrier (electronic, in eV), and log10 of the rate constant per second at 200, 300 and 400 °C. All are for the bare face, and count from reactants that lie apart, so crowding changes them. A rate is the constant times each reactant's coverage, and a landing's is for one site at its dose's pressure. The bonds and the prefactor are rev-vdW-DF2's, and the prefactor goes with the electronic barrier at 300 °C. The lists of fastest steps rank only scissions, chosen transfers and desorption, and not additions or most other reverse steps, which may be faster.", "cycle": {"simulation": "rev-vdW-DF2's at 400 °C", "outcome": "no growth of Mo2N, with solid C favoured", "route": "A closed route for one unit of film, which doesn't run at any useful rate. It's pieced together from the commonest steps in any of that simulation's cycles, with a preference for taking up a co-reactant and for ordinary by-products.", "net": {"reaction": "2 Mo(C6H6)2(g) + (CH3)3CNH2(g) → Mo2N(s) + 5/2 C6H6(g) + CH3C(CH2)CH3(g) + 3 CH2CCH2(g)", "electronic energy, and free energy at 200, 300 and 400 °C with each gas at 1 bar, in eV": {"rev-vdW-DF2": [2.03, -1.52, -2.18, -2.84], "r²SCAN+rVV10": [2.44, -1.11, -1.77, -2.43], "optB88-vdW": [1.68, -1.87, -2.53, -3.19], "RPBE": [1.09, -2.46, -3.12, -3.78]}, "agreement": "The functionals agree on the sign at 300 °C, where they differ by up to 1.35 eV, or 56% of its mean size."}, "doses": [{"dose": "Mo(C6H6)2", "sum": "2 Mo(C6H6)2(g) + 3 C2* + 3/2 C* + N* → Mo2N(s) + 5/2 C6H6(g) + 3/2 CCHCHCC* + 3 CH2CC*", "steps": [{"step": "Mo(C6H6)2(g) → Mo(C6H6)2*", "times": "2", "rev-vdW-DF2": [-1.68, 0.0, 3.7, 3.7, 3.6], "r²SCAN+rVV10": [-1.9, 0.0, 3.7, 3.7, 3.6], "optB88-vdW": [-1.62, 0.0, 3.7, 3.7, 3.6], "RPBE": [0.29, 0.29, -3.3, -2.7, -2.3]}, {"step": "Mo(C6H6)2* → Mo(C6H6)* + C6H6*", "times": "1/2", "note": "Its top isn't a converged saddle, but is held where a learned potential's was.", "rev-vdW-DF2": [-2.69, 0.3, 2.5, 4.0], "r²SCAN+rVV10": [-2.89, 1.27, 0.0, 2.2, 3.8], "optB88-vdW": [-2.78, 1.2, 0.8, 2.9, 4.4], "RPBE": [-2.18, 1.26, 0.1, 2.3, 3.9], "log10_prefactor": 13.4}, {"step": "Mo(C6H6)2* → Mo(cyclo[CCHCHCHCHCH])(C6H6)* + H*", "times": "3/2", "rev-vdW-DF2": [-2.91, 0.28, 11.1, 11.5, 11.8], "r²SCAN+rVV10": [-3.24, 0.28, 11.1, 11.5, 11.7], "optB88-vdW": [-2.89, 0.3, 10.9, 11.3, 11.6], "RPBE": [-1.77, 0.35, 10.4, 10.9, 11.2], "bonds_at_the_saddle": "C–H 1.56 Å", "log10_prefactor": 14.0}, {"step": "Mo(cyclo[CCHCHCHCHCH])(C6H6)* → Mo(C6H6)* + cyclo[CCHCHCHCHCH]*", "times": "3/2", "rev-vdW-DF2": [0.69, 1.77, -6.1, -2.8, -0.5], "r²SCAN+rVV10": [0.92, 1.98, -8.3, -4.6, -2.0], "optB88-vdW": [0.67, 1.78, -6.2, -2.9, -0.5], "RPBE": [0.11, 2.04, -9.0, -5.2, -2.5], "bonds_at_the_saddle": "Mo–C 2.79 Å", "log10_prefactor": 12.8}, {"step": "Mo(C6H6)* → Mo* + C6H6*", "times": "2", "note": "Its top is the highest of several saddles.", "rev-vdW-DF2": [-0.17, 0.63, 5.8, 6.8, 7.5], "r²SCAN+rVV10": [-0.12, 0.67, 5.3, 6.4, 7.2], "optB88-vdW": [-0.19, 0.57, 6.4, 7.3, 7.9], "RPBE": [0.4, 1.17, 0.1, 2.1, 3.5], "bonds_at_the_saddle": "Mo–C 2.83 Å", "log10_prefactor": 12.3}, {"step": "C6H6* → C6H6(g)", "times": "5/2", "rev-vdW-DF2": [2.55, 2.55, -10.1, -5.4, -2.1], "r²SCAN+rVV10": [2.86, 2.86, -13.4, -8.1, -4.4], "optB88-vdW": [2.49, 2.49, -9.5, -4.8, -1.6], "RPBE": [0.9, 0.9, 7.5, 9.1, 10.3], "log10_prefactor": 17.1}, {"step": "cyclo[CCHCHCHCHCH]* → cyclo[CCCHCHCHCH]* + H*", "times": "3/2", "rev-vdW-DF2": [-0.09, 0.42, 9.8, 10.5, 10.9], "r²SCAN+rVV10": [-0.04, 0.45, 9.4, 10.1, 10.6], "optB88-vdW": [-0.05, 0.43, 9.7, 10.4, 10.8], "RPBE": [-0.06, 0.42, 9.8, 10.4, 10.9], "bonds_at_the_saddle": "C–H 1.72 Å", "log10_prefactor": 14.1}, {"step": "cyclo[CCCHCHCHCH]* → CHCHCHCHCC*", "times": "3/2", "rev-vdW-DF2": [0.38, 1.39, -0.8, 1.7, 3.4], "r²SCAN+rVV10": [0.29, 1.43, -1.2, 1.3, 3.1], "optB88-vdW": [0.45, 1.42, -1.2, 1.4, 3.2], "RPBE": [0.61, 1.4, -0.9, 1.6, 3.3], "bonds_at_the_saddle": "C–C 2.13 Å", "log10_prefactor": 13.9}, {"step": "CHCHCHCHCC* → CCHCHCHCC* + H*", "times": "3/2", "rev-vdW-DF2": [-0.24, 0.57, 8.8, 9.7, 10.3], "r²SCAN+rVV10": [-0.08, 0.71, 7.4, 8.5, 9.3], "optB88-vdW": [-0.16, 0.63, 8.3, 9.2, 9.9], "RPBE": [-0.28, 0.51, 9.5, 10.3, 10.8], "bonds_at_the_saddle": "C–H 1.40 Å", "log10_prefactor": 14.8}, {"step": "CCHCHCHCC* → CHCHCHCC* + C*", "times": "3/2", "rev-vdW-DF2": [-0.67, 0.84, 4.1, 5.6, 6.6], "r²SCAN+rVV10": [-0.79, 0.82, 4.4, 5.8, 6.8], "optB88-vdW": [-0.61, 0.97, 2.8, 4.4, 5.6], "RPBE": [-0.43, 1.14, 1.0, 3.0, 4.4], "bonds_at_the_saddle": "C–C 1.76 Å", "log10_prefactor": 13.0}, {"step": "CHCHCHCC* → CCHCHCC* + H*", "times": "3/2", "rev-vdW-DF2": [0.24, 0.97, 4.8, 6.4, 7.5], "r²SCAN+rVV10": [0.42, 1.11, 3.4, 5.2, 6.5], "optB88-vdW": [0.34, 1.03, 4.2, 5.9, 7.1], "RPBE": [0.29, 0.96, 4.9, 6.5, 7.6], "bonds_at_the_saddle": "C–H 1.47 Å", "log10_prefactor": 15.0}, {"step": "C2* + H* → CHC*", "times": "3", "rev-vdW-DF2": [-0.12, 0.95, 2.8, 4.6, 5.9], "r²SCAN+rVV10": [-0.04, 0.97, 2.5, 4.4, 5.7], "optB88-vdW": [-0.14, 0.93, 3.0, 4.8, 6.0], "RPBE": [-0.23, 0.91, 3.2, 4.9, 6.1], "bonds_at_the_saddle": "C–H 1.62 Å", "log10_prefactor": 12.9}, {"step": "CHC* + H* → CH2C*", "times": "3", "rev-vdW-DF2": [-0.39, 0.38, 7.8, 8.7, 9.2], "r²SCAN+rVV10": [-0.47, 0.32, 8.5, 9.2, 9.7], "optB88-vdW": [-0.46, 0.34, 8.2, 9.0, 9.5], "RPBE": [-0.58, 0.32, 8.5, 9.2, 9.7], "bonds_at_the_saddle": "C–H 1.72 Å", "log10_prefactor": 12.0}, {"step": "CH2C* + C* → CH2CC*", "times": "3", "rev-vdW-DF2": [0.71, 2.42, -11.8, -7.3, -4.1], "r²SCAN+rVV10": [0.67, 2.52, -12.8, -8.1, -4.8], "optB88-vdW": [0.64, 2.33, -10.8, -6.5, -3.4], "RPBE": [0.61, 2.18, -9.2, -5.1, -2.3], "bonds_at_the_saddle": "C–C 2.05 Å", "log10_prefactor": 14.0}, {"step": "Mo* → Mo(s)", "times": "2", "reaction_energy_eV": {"rev-vdW-DF2": -2.04, "r²SCAN+rVV10": -2.27, "optB88-vdW": -1.96, "RPBE": -2.14}}, {"step": "2 Mo(s) + N* → Mo2N(s)", "reaction_energy_eV": {"rev-vdW-DF2": 0.17, "r²SCAN+rVV10": 0.2, "optB88-vdW": 0.15, "RPBE": 0.36}}]}, {"dose": "(CH3)3CNH2", "sum": "(CH3)3CNH2(g) + 3/2 CCHCHCC* + 3 CH2CC* → CH3C(CH2)CH3(g) + 3 CH2CCH2(g) + 3 C2* + 3/2 C* + N*", "steps": [{"step": "(CH3)3CNH2(g) → (CH3)3CNH2*", "rev-vdW-DF2": [-1.59, 0.0, 5.0, 4.9, 4.9], "r²SCAN+rVV10": [-1.75, 0.0, 5.0, 4.9, 4.9], "optB88-vdW": [-1.67, 0.0, 5.0, 4.9, 4.9], "RPBE": [-0.46, 0.0, 4.8, 4.2, 3.8]}, {"step": "(CH3)3CNH2* → CH3C(CH3)CH3* + NH2*", "rev-vdW-DF2": [-0.3, 1.31, 0.9, 3.0, 4.5], "r²SCAN+rVV10": [-0.43, 1.38, 0.1, 2.4, 4.0], "optB88-vdW": [-0.32, 1.3, 1.0, 3.1, 4.6], "RPBE": [0.04, 1.45, -0.7, 1.7, 3.4], "bonds_at_the_saddle": "C–N 2.39 Å", "log10_prefactor": 14.5}, {"step": "CH3C(CH3)CH3* → CH3C(CH2)CH3* + H*", "rev-vdW-DF2": [-0.38, 0.36, 10.5, 11.0, 11.3], "r²SCAN+rVV10": [-0.35, 0.42, 9.8, 10.4, 10.9], "optB88-vdW": [-0.28, 0.46, 9.4, 10.1, 10.6], "RPBE": [-0.13, 0.59, 8.0, 9.0, 9.6], "bonds_at_the_saddle": "C–H 1.55 Å", "log10_prefactor": 14.1}, {"step": "CH3C(CH2)CH3* → CH3C(CH2)CH3(g)", "rev-vdW-DF2": [1.43, 1.43, 2.5, 5.1, 6.9], "r²SCAN+rVV10": [1.68, 1.68, -0.2, 2.9, 5.0], "optB88-vdW": [1.44, 1.44, 2.4, 5.0, 6.8], "RPBE": [0.12, 0.12, 13.0, 13.1, 13.1], "log10_prefactor": 17.7}, {"step": "CCHCHCC* → CHCHCC* + C*", "times": "3/2", "rev-vdW-DF2": [-0.51, 0.8, 4.2, 5.6, 6.6], "r²SCAN+rVV10": [-0.61, 0.77, 4.5, 5.9, 6.8], "optB88-vdW": [-0.43, 0.94, 2.7, 4.3, 5.5], "RPBE": [-0.31, 1.02, 1.8, 3.6, 4.9], "bonds_at_the_saddle": "C–C 1.87 Å", "log10_prefactor": 12.6}, {"step": "CHCHCC* → CHCHC* + C*", "times": "3/2", "rev-vdW-DF2": [-0.28, 1.24, -0.2, 2.0, 3.7], "r²SCAN+rVV10": [-0.17, 1.29, -0.7, 1.7, 3.3], "optB88-vdW": [-0.25, 1.32, -1.1, 1.4, 3.1], "RPBE": [-0.31, 1.32, -1.0, 1.4, 3.1], "bonds_at_the_saddle": "C–C 1.86 Å", "log10_prefactor": 13.0}, {"step": "CHCHC* → C2H2* + C*", "times": "3/2", "rev-vdW-DF2": [-1.06, 0.61, 6.8, 7.8, 8.6], "r²SCAN+rVV10": [-1.07, 0.53, 7.6, 8.5, 9.2], "optB88-vdW": [-0.98, 0.75, 5.3, 6.6, 7.5], "RPBE": [-0.77, 0.68, 6.1, 7.2, 8.1], "bonds_at_the_saddle": "C–C 1.83 Å", "log10_prefactor": 13.2}, {"step": "C2H2* → CHC* + H*", "times": "3/2", "rev-vdW-DF2": [-0.16, 0.33, 10.4, 10.9, 11.2], "r²SCAN+rVV10": [-0.1, 0.33, 10.4, 10.8, 11.2], "optB88-vdW": [-0.06, 0.4, 9.6, 10.2, 10.6], "RPBE": [-0.06, 0.37, 9.9, 10.5, 10.9], "bonds_at_the_saddle": "C–H 1.57 Å", "log10_prefactor": 13.7}, {"step": "CHC* → C2* + H*", "times": "3/2", "rev-vdW-DF2": [0.12, 1.06, 2.6, 4.4, 5.7], "r²SCAN+rVV10": [0.04, 1.01, 3.1, 4.8, 6.0], "optB88-vdW": [0.14, 1.07, 2.5, 4.3, 5.6], "RPBE": [0.23, 1.14, 1.7, 3.7, 5.1], "bonds_at_the_saddle": "C–H 1.62 Å", "log10_prefactor": 13.7}, {"step": "NH2* → NH* + H*", "rev-vdW-DF2": [-0.28, 1.1, 2.9, 4.7, 6.0], "r²SCAN+rVV10": [-0.14, 1.23, 1.5, 3.5, 5.0], "optB88-vdW": [-0.21, 1.15, 2.4, 4.3, 5.6], "RPBE": [-0.09, 1.4, 3.4, 4.9], "bonds_at_the_saddle": "N–H 1.34 Å", "log10_prefactor": 14.4}, {"step": "NH* → H* + N*", "rev-vdW-DF2": [-0.07, 1.09, 2.9, 4.7, 6.0], "r²SCAN+rVV10": [-0.04, 1.09, 2.9, 4.7, 5.9], "optB88-vdW": [-0.01, 1.12, 2.5, 4.4, 5.7], "RPBE": [0.01, 1.11, 2.6, 4.5, 5.8], "bonds_at_the_saddle": "N–H 1.45 Å", "log10_prefactor": 14.3}, {"step": "CH2CC* + H* → CH2CCH*", "times": "3", "rev-vdW-DF2": [0.2, 0.45, 7.6, 8.5, 9.1], "r²SCAN+rVV10": [0.17, 0.41, 8.0, 8.8, 9.4], "optB88-vdW": [0.1, 0.42, 7.9, 8.8, 9.4], "RPBE": [0.13, 0.41, 8.0, 8.9, 9.4], "bonds_at_the_saddle": "C–H 1.55 Å", "log10_prefactor": 12.5}, {"step": "CH2CCH* + H* → CH2CCH2*", "times": "3", "rev-vdW-DF2": [0.0, 0.54, 6.7, 7.8, 8.6], "r²SCAN+rVV10": [-0.04, 0.53, 6.8, 7.9, 8.7], "optB88-vdW": [-0.05, 0.49, 7.2, 8.2, 8.9], "RPBE": [-0.06, 0.46, 7.6, 8.5, 9.2], "bonds_at_the_saddle": "C–H 1.73 Å", "log10_prefactor": 12.5}, {"step": "CH2CCH2* → CH2CCH2(g)", "times": "3", "rev-vdW-DF2": [2.99, 2.99, -13.6, -8.1, -4.2], "r²SCAN+rVV10": [3.25, 3.25, -16.4, -10.4, -6.2], "optB88-vdW": [2.89, 2.89, -12.4, -7.1, -3.4], "RPBE": [1.79, 1.79, -0.8, 2.5, 4.8], "log10_prefactor": 18.2}, {"step": "2 C* → C2*", "times": "3/2", "rev-vdW-DF2": [1.55, 3.41, -23.1, -16.8, -12.4], "r²SCAN+rVV10": [1.43, 3.4, -23.0, -16.7, -12.3], "optB88-vdW": [1.42, 3.37, -22.8, -16.5, -12.1], "RPBE": [1.42, 3.27, -21.7, -15.6, -11.3], "bonds_at_the_saddle": "C–C 1.93 Å", "log10_prefactor": 13.2}]}]}, "competing_reactions": {"fastest_steps_of_each_reactant_and_ligand": {"Mo(C6H6)2*": [{"step": "Mo(C6H6)2* → Mo(cyclo[CCHCHCHCHCH])(C6H6)* + H*", "values": "as above"}, {"step": "Mo(C6H6)2* → Mo(C6H6)* + C6H6*", "values": "as above"}, {"step": "Mo(C6H6)2* → Mo(C6H6)2(g)", "rev-vdW-DF2": [1.68, 1.68, -1.0, 2.2, 4.4], "r²SCAN+rVV10": [1.9, 1.9, -3.3, 0.3, 2.8], "optB88-vdW": [1.62, 1.62, -0.3, 2.7, 4.8], "RPBE": [-0.29, 0.0, 13.0, 13.1, 13.1], "log10_prefactor": 17.0}], "(CH3)3CNH2*": [{"step": "(CH3)3CNH2* → CH3C(CH2)(CH3)NH2* + H*", "rev-vdW-DF2": [-0.2, 0.65, 6.7, 7.6, 8.3], "r²SCAN+rVV10": [-0.24, 0.68, 6.3, 7.3, 8.0], "optB88-vdW": [-0.12, 0.73, 5.8, 6.9, 7.7], "RPBE": [0.09, 0.89, 4.0, 5.5, 6.5], "bonds_at_the_saddle": "C–H 1.53 Å", "log10_prefactor": 13.3}, {"step": "(CH3)3CNH2* → (CH3)3CNH2(g)", "rev-vdW-DF2": [1.59, 1.59, 1.1, 3.9, 5.8], "r²SCAN+rVV10": [1.75, 1.75, -0.5, 2.5, 4.7], "optB88-vdW": [1.67, 1.67, 0.2, 3.2, 5.2], "RPBE": [0.46, 0.46, 13.0, 13.1, 13.1], "log10_prefactor": 17.9}, {"step": "(CH3)3CNH2* → CH3C(CH3)CH3* + NH2*", "values": "as above"}], "C6H6*": [{"step": "C6H6* → cyclo[CCHCHCHCHCH]* + H*", "rev-vdW-DF2": [0.46, 1.15, 2.1, 4.0, 5.3], "r²SCAN+rVV10": [0.57, 1.28, 0.7, 2.8, 4.3], "optB88-vdW": [0.56, 1.22, 1.4, 3.4, 4.8], "RPBE": [0.52, 1.17, 1.8, 3.8, 5.2], "bonds_at_the_saddle": "C–H 1.72 Å", "log10_prefactor": 14.1}, {"step": "C6H6* → C6H6(g)", "values": "as above"}]}, "the_precursor_alone": {"about": "One dose and purge of the precursor on the clean face at 400 °C, in rev-vdW-DF2's simulation.", "gases_given_off_less_taken_up_per_nm2": {"H2(g)": 4.4, "Mo(C6H6)2(g)": -1.5, "C6H6(g)": 0.6}, "left_on_each_nm2": {"N*": 5.0, "C*": 2.4, "CCHCHCC*": 2.0, "Mo(cyclo[CCHCHCHCHCH])(C6H6)*": 0.14, "C2*": 0.085}, "one_of_its_routes": "Mo(C6H6)2(g) → Mo(s) + C6H6(g) + CCHCHCC* + 2 H2(g) + C*", "steps": [{"step": "Mo(C6H6)2(g) → Mo(C6H6)2*", "values": "as above"}, {"step": "Mo(C6H6)2* → Mo(cyclo[CCHCHCHCHCH])(C6H6)* + H*", "values": "as above"}, {"step": "Mo(cyclo[CCHCHCHCHCH])(C6H6)* → Mo(C6H6)* + cyclo[CCHCHCHCHCH]*", "values": "as above"}, {"step": "Mo(C6H6)* → Mo* + C6H6*", "values": "as above"}, {"step": "C6H6* → C6H6(g)", "values": "as above"}, {"step": "cyclo[CCHCHCHCHCH]* → cyclo[CCCHCHCHCH]* + H*", "values": "as above"}, {"step": "cyclo[CCCHCHCHCH]* → CHCHCHCHCC*", "values": "as above"}, {"step": "CHCHCHCHCC* → CCHCHCHCC* + H*", "values": "as above"}, {"step": "CCHCHCHCC* → CHCHCHCC* + C*", "values": "as above"}, {"step": "CHCHCHCC* → CCHCHCC* + H*", "values": "as above"}, {"step": "2 H* → H2*", "times": "2", "rev-vdW-DF2": [0.37, 0.56, 6.6, 7.8, 8.6], "r²SCAN+rVV10": [0.29, 0.45, 7.8, 8.8, 9.4], "optB88-vdW": [0.26, 0.44, 7.8, 8.8, 9.4], "RPBE": [0.26, 0.42, 8.0, 8.9, 9.6], "bonds_at_the_saddle": "H–H 1.35 Å", "log10_prefactor": 12.7}, {"step": "H2* → H2(g)", "times": "2", "rev-vdW-DF2": [0.58, 0.58, 9.6, 10.5, 11.2], "r²SCAN+rVV10": [0.69, 0.69, 8.4, 9.5, 10.3], "optB88-vdW": [0.55, 0.55, 9.9, 10.7, 11.3], "RPBE": [0.33, 0.33, 12.3, 12.7, 13.0], "log10_prefactor": 15.6}, {"step": "Mo* → Mo(s)", "values": "as above"}]}, "by_thermodynamics": {"about": "Each reactant's most favourable overall reaction by itself or with the film, whatever its rate, among the calculated solids and this network's gases, by rev-vdW-DF2's free energy at 300 °C.", "Mo(C6H6)2": {"reaction": "23 Mo2N(s) + Mo(C6H6)2(g) → 12 Mo2C(s) + 23 MoN(s) + 6 H2(g)", "electronic energy, and free energy at 200, 300 and 400 °C with each gas at 1 bar, in eV": {"rev-vdW-DF2": [-8.66, -11.52, -11.82, -12.11], "r²SCAN+rVV10": [-8.81, -11.66, -11.96, -12.25], "optB88-vdW": [-8.41, -11.26, -11.56, -11.85], "RPBE": [-5.27, -8.13, -8.43, -8.72]}, "agreement": "The functionals agree on the sign at 300 °C, where they differ by up to 3.53 eV, or 32% of its mean size."}, "(CH3)3CNH2": {"reaction": "9 Mo2N(s) + (CH3)3CNH2(g) → 4 Mo2C(s) + 10 MoN(s) + 11/2 H2(g)", "electronic energy, and free energy at 200, 300 and 400 °C with each gas at 1 bar, in eV": {"rev-vdW-DF2": [-1.06, -4.14, -4.53, -4.91], "r²SCAN+rVV10": [-0.79, -3.88, -4.26, -4.65], "optB88-vdW": [-1.09, -4.17, -4.56, -4.95], "RPBE": [0.55, -2.53, -2.92, -3.31]}, "agreement": "The functionals agree on the sign at 300 °C, where they differ by up to 1.64 eV, or 40% of its mean size."}}, "decomposition_in_the_gas": {"method": "Single points in Gaussian bases in our DFT code, on PBE0-D3(BJ) structures, for the single steps that a search with the learned potential OrbMol-v2 found likeliest. Saddles have transition-state theory's rates, and bonds that break without one a ceiling, from rejoining at every collision. The rates are for 10 Pa of the vapour in 100 Pa of N2, and are forward ones alone, so less is lost where the products rejoin. Surfaces, chains and routes of several steps aren't counted, and can be far faster. Against 5 measured rates of silanes' and aluminium alkyls' eliminations at high pressure, the rates were off by a mean factor of 18.1 in ωB97M-V, 19.8 in PBE0-D3(BJ) and 86.0 in r²SCAN-D4. As free-energy barriers, in ωB97M-V, 8 differences between them of over 0.2 eV (0.68 on average) were 29% off, and 100% had the right sign. So ωB97M-V missed our pass mark (tenfold, with differences under 50% off and 85% right in sign). No transition metal's rate was checked, nor the slowing at low pressure. These rates aren't in the simulation.", "Mo(C6H6)2": {"fastest_at_400_°C": "Mo(C6H6)2 → Mo(C6H6) + C6H6", "doubts": ["Some of these results are doubtful; see the notes after them."], "log10 of a ceiling on the calculated channels' forward rate per second at 200, 300 and 400 °C": {"ωB97M-V": [-17.1, -10.8, -6.5], "PBE0-D3(BJ)": [-18.5, -12.0, -7.5], "r²SCAN-D4": [-19.0, -12.4, -7.8], "ωB97M(2)": [-22.4, -15.2, -10.2], "CCSD(T)": [-21.3, -14.3, -9.4]}, "notes_on_the_results": {"doubts": ["ωB97M-V's energy of Mo(C6H6)2 → Mo(C6H6) + C6H6 is 38 kJ/mol below CCSD(T)'s 370 (both electronic), so the main value is unsure."]}}, "(CH3)3CNH2": {"fastest_at_400_°C": "(CH3)3CNH2 → CH3C(CH3)NH2 + CH3", "log10 of a ceiling on the calculated channels' forward rate per second at 200, 300 and 400 °C": {"ωB97M-V": [-17.9, -11.6, -7.0], "PBE0-D3(BJ)": [-16.1, -9.9, -5.6], "r²SCAN-D4": [-13.8, -7.9, -3.9], "ωB97M(2)": [-18.6, -12.3, -7.6], "CCSD(T)": [-18.3, -11.8, -7.1]}}}}, "simulated_growth": {"about": "Simulated every 25 °C. Growth is the metal's atoms a nm² in the last cycle, and counts from 0.15. It's unlimited, as in chemical vapour deposition, if it's over 30 or if a dose of the precursor by itself still deposits over a quarter as much after 200 to 1,900 s of it, on the shared steps, which lack any traps or routes that this cycle's add. That deposit may then still be changing, by tenfold or more. What one reactant deposits otherwise is named at about that share, and etching is a net loss of the metal. Such rates assume an endless supply of gas. Self-limited growth needn't be saturated, since the cycle may clear the residues that stop a reactant by itself. A window is where growth is self-limited, the metal's share of the deposit is within 9 at.% of the film's, the precursor doesn't go on depositing with its residues, and no foreign solid is named. One is named only if it's favoured at the end of every dose (in unlimited growth, of the precursor's), among the elements and the incomplete set of compounds, nearly all binary, that were calculated. The face also has to hold over one atom a nm² of each of its foreign elements, even if only in whole ligands, so a solid may be favoured within a window too. Of several, the one that gains most for each of its atoms is named, though another may be more stable. All four functionals put every checked deposition from a halide, a carbonyl or RuO4 too far uphill, by about half of its enthalpy's mean size, so a lack of growth, or etching, may be false even where they agree.", "doubt": "On a nitride the model has only some of the states through which a real cycle may run, and the metal has to lose its halogens and organic ligands before it joins the film. That can decide the outcome, so a lack of growth may be false. The precursor's carbon has no sink in the model's main runs, so any that stays shuts the face, and limits the growth by assumption. A lack of deposition by the precursor alone, or a window's upper end, is therefore no sign that it's stable. In the other limit, if its carbon can also become graphite with no barrier, which may be too easy, the precursor alone first goes on depositing at 350 °C in rev-vdW-DF2. Only bare C atoms and chains become graphite, so any other fragments can jam the face, and delay that by over 100 K. ", "rev-vdW-DF2": {"outcomes": {"50 to 175 °C": "no growth of Mo2N, with solid MoC favoured", "200 to 650 °C": "no growth of Mo2N, with solid C favoured"}, "°C": [100, 150, 200, 250, 300, 350, 400], "Mo in a cycle": [0, 0, 0, 0, 0, 0, 0], "N in a cycle": [0, 0, 0.0081, 0.0051, 0, 0, 0], "Mo from the precursor alone, with no sink for its carbon": [0, 0, 0, 0, 0.012, 0, 0], "Mo from the precursor alone, if its residues can form solids, and its carbon graphite, with no barrier": [0, 0, 0, 0, 0.017, 0.28, 1.8], "still_changing_in_the_last_cycle": "250 °C", "where_the_film_loses_almost_only_N,_which_can't_last": "550 °C", "C left in broken ligands by its first dose": [8.5, 8.5, 8.5, 8.5, 8.5, 9.4, 13], "at_400_°C_where_the_cycles_give_no_growth": {"left_on_each_nm2": {"N*": 5.6, "C*": 2.9, "CCHCHCC*": 2.2, "CH2CC*": 0.33}, "most_limiting_step": "The face is still slowly filling with C, of which the doses remove less than they bring."}}, "r²SCAN+rVV10": {"outcomes": {"50 to 175 °C": "no growth of Mo2N, with solid MoC favoured", "200 to 650 °C": "no growth of Mo2N, with solid C favoured"}, "°C": [100, 150, 200, 250, 300, 350, 400], "Mo in a cycle": [0, 0, 0, 0, 0, 0, 0], "N in a cycle": [0, 0, 0, 0, 0, 0, 0], "Mo from the precursor alone, with no sink for its carbon": [0, 0, 0, 0, 0, 0.0058, 0.015], "Mo from the precursor alone, if its residues can form solids, and its carbon graphite, with no barrier": [0, 0, 0, 0, 0, 0.0066, 0.098], "still_changing_in_the_last_cycle": "575 °C", "where_the_film_loses_almost_only_N,_which_can't_last": "550 °C", "C left in broken ligands by its first dose": [8.5, 8.5, 8.5, 8.5, 8.5, 8.5, 8.8], "at_400_°C_where_the_cycles_give_no_growth": {"left_on_each_nm2": {"N*": 5.6, "C*": 3.0, "CCHCHCC*": 1.4, "CH2CC*": 1.4}, "most_limiting_step": "The face is still slowly filling with C, of which the doses remove less than they bring."}}, "optB88-vdW": {"outcomes": {"50 to 150 °C": "no growth of Mo2N, with solid MoC favoured", "175 to 650 °C": "no growth of Mo2N, with solid C favoured"}, "°C": [100, 150, 200, 250, 300, 350, 400], "Mo in a cycle": [0, 0, 0, 0, 0, 0, 0], "N in a cycle": [0, 0, 0, 0.0073, 0, 0, 0], "Mo from the precursor alone, with no sink for its carbon": [0, 0, 0, 0, 0.011, 0.009, 0], "Mo from the precursor alone, if its residues can form solids, and its carbon graphite, with no barrier": [0, 0, 0, 0, 0.013, 0.23, 1.7], "still_changing_in_the_last_cycle": "250 to 275 and 550 °C", "C left in broken ligands by its first dose": [8.5, 8.5, 8.5, 8.5, 8.5, 8.8, 11], "at_400_°C_where_the_cycles_give_no_growth": {"left_on_each_nm2": {"N*": 5.6, "C*": 3.5, "CCHCHCC*": 1.5, "C2*": 0.44}, "most_limiting_step": "The face is still slowly filling with C, of which the doses remove less than they bring."}}, "RPBE": {"outcomes": {"50 to 300 °C": "no growth of Mo2N", "325 to 650 °C": "no growth of Mo2N, with solid Mo2C favoured"}, "°C": [100, 150, 200, 250, 300, 350, 400], "Mo in a cycle": [0, 0, 0, 0, 0, 0, 0], "N in a cycle": [0, 0, 0, 0, 0, 0, 0], "Mo from the precursor alone, with no sink for its carbon": [0, 0, 0, 0, 0, 0, 0], "Mo from the precursor alone, if its residues can form solids, and its carbon graphite, with no barrier": [0, 0, 0, 0, 0, 0, 0], "still_changing_in_the_last_cycle": "450 °C", "where_the_film_loses_almost_only_N,_which_can't_last": "425 °C", "C left in broken ligands by its first dose": [0, 0, 0, 0, 0, 0, 0.01], "at_400_°C_where_the_cycles_give_no_growth": {"left_on_each_nm2": {"N*": 5.7, "C*": 3.5}, "most_limiting_step": "None was confirmed. Making Mo(C6H6)2* → Mo(cyclo[CCHCHCHCHCH])(C6H6)* + H* ten times faster both ways raises the growth a few cycles later from 0.0007 to 0.0016, the most of 2 tried that pile up no residue, but that gain fades. Over the last 20 of 200 more cycles the mean growth is 5e-06 with that haste, and 4.6e-06 without. No other step was followed so long."}}, "rev-vdW-DF2, if every adsorbate crowds every other": {"50 to 175 °C": "no growth of Mo2N, with solid MoC favoured", "200 °C": "no growth of Mo2N, with solid C favoured", "225 °C": "no growth of Mo2N, with solid MoC favoured", "250 to 650 °C": "no growth of Mo2N, with solid C favoured"}}, "one_simulated_cycle": {"about": "Cycle 100 of rev-vdW-DF2's simulation at 400 °C, on each nm². Only the largest amounts are given.", "doses": [{"dose": "Mo(C6H6)2", "gases_given_off_less_taken_up": {}, "left_after_its_purge": {"N*": 5.6, "C*": 2.9, "CCHCHCC*": 2.2, "CH2CC*": 0.33, "C2*": 0.11}, "change_in_solids": {}}, {"dose": "(CH3)3CNH2", "gases_given_off_less_taken_up": {}, "left_after_its_purge": {"N*": 5.6, "C*": 2.9, "CCHCHCC*": 2.2, "CH2CC*": 0.33, "C2*": 0.11}, "change_in_solids": {}}]}, "simulated_window_up_to_400_°C": {"rev-vdW-DF2": "none", "r²SCAN+rVV10": "none", "optB88-vdW": "none", "RPBE": "none", "agreement": "No functional has one.", "rev-vdW-DF2, if every adsorbate crowds every other": "none"}}